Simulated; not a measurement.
{"formula": "BaCaMg17", "space_group": "R3m", "property": "electric field gradients and quadrupole couplings", "method": {"name": "r²SCAN", "program": "dft", "known_error": "In our tests on 74 crystals, 83 quadrupole couplings of various elements lay typically 10% from the measured ones, and within 25% four times in five, though small ones can be far off."}, "notes": ["The gradients are for atoms at rest. Vzz is the tensor's principal value of largest size. A coupling is the size of eQVzz/h, for the isotope's tabulated quadrupole moment Q (Stone, IAEA, INDC(NDS)-0833, 2021). A site's number counts its element's sites in the structure's order."], "caution": "Some of these results are doubtful; see the notes after them.", "structure": {"cell": {"a": 10.503, "c": 15.395}, "sites": [["Ba", "3a", 0, 0, 0.0002], ["Ca", "3a", 0, 0, 0.326], ["Mg", "3a", 0, 0, 0.5611], ["Mg", "3a", 0, 0, 0.758], ["Mg", "9b", 0.1683, 0.8317, 0.1472], ["Mg", "9b", 0.1681, 0.8319, 0.4955], ["Mg", "9b", 0.17, 0.83, 0.8417], ["Mg", "18c", 0.0387, 0.3695, 0.328]], "relaxed_in": "r²SCAN", "starting_structure": "a calculated one from the Alexandria database"}, "values": {"sites": {"Ba": {"Vzz_1e21_V_per_m2": 0.0}, "Ca": {"Vzz_1e21_V_per_m2": 0.05, "asymmetry": 0.0, "isotope": "43Ca", "quadrupole_coupling_size_MHz": 0.051, "highest_NQR_line_MHz": 0.011}, "Mg1": {"Vzz_1e21_V_per_m2": 0.09, "asymmetry": 0.0, "Vzz_axis": "along c (towards a neighbouring Mg)", "isotope": "25Mg", "quadrupole_coupling_size_MHz": 0.41, "highest_NQR_line_MHz": 0.123}, "Mg2": {"Vzz_1e21_V_per_m2": 0.06, "asymmetry": 0.0, "Vzz_axis": "along c (towards a neighbouring Mg)", "isotope": "25Mg", "quadrupole_coupling_size_MHz": 0.284, "highest_NQR_line_MHz": 0.085}, "Mg3": {"Vzz_1e21_V_per_m2": -0.65, "asymmetry": 0.4, "Vzz_axis": "at right angles to c", "isotope": "25Mg", "quadrupole_coupling_size_MHz": 3.13, "highest_NQR_line_MHz": 0.912}, "Mg4": {"Vzz_1e21_V_per_m2": 0.24, "asymmetry": 0.94, "Vzz_axis": "towards a neighbouring Mg", "isotope": "25Mg", "quadrupole_coupling_size_MHz": 1.16, "highest_NQR_line_MHz": 0.31}, "Mg5": {"Vzz_1e21_V_per_m2": 0.62, "asymmetry": 0.98, "isotope": "25Mg", "quadrupole_coupling_size_MHz": 2.96, "highest_NQR_line_MHz": 0.787}, "Mg6": {"Vzz_1e21_V_per_m2": 0.63, "asymmetry": 0.68, "Vzz_axis": "at right angles to c", "isotope": "25Mg", "quadrupole_coupling_size_MHz": 3.02, "highest_NQR_line_MHz": 0.842}}}, "ground_state": {"method": "r²SCAN", "program": "dft", "energy_above_hull_meV_per_atom": 11, "magnetic_order": "none"}, "notes_on_the_results": {"notes": ["At Mg1, a coarser mesh of k-points changes the gradient by 46%.", "At Mg2, a coarser mesh of k-points changes the gradient by 53%.", "At Ba, Vzz is under 0.005 in size, and is counted as zero.", "At Ca, a coarser mesh of k-points may change the gradient by up to a quarter, or by 0.04 × 10²¹ V/m² where it is small.", "Where the asymmetry is near 1, Vzz's sign and axis say little."]}, "run_times": {"this_property": ["r²SCAN single point with electric field gradients, 2 runs (19 atoms): 16 s (200 k-points) and 27 s (500 k-points) on 16 vCPUs (AMD EPYC)."]}}